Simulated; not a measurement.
{"formula": "ScRhF6", "space_group": "R-3", "property": "point defect", "of": {"defect": "Hf on Sc's site"}, "method": {"name": "r²SCAN supercell at one k-point, searched from several starting structures in PBEsol, corrected for its size, and set against HSE06's band edges", "program": "VASP 6.6.1, with our DFT code for the band edges and the permittivity, and pydefect 0.10.1 for the correction", "known_error": "Twenty donors' levels were 0.15 eV from measured ones on average, but the seven deeper than 0.1 eV were 0.4 off and the worst 1.4; formation energies were 0.5 eV off for Schottky and Frenkel pairs, nearly all in halides, and a like calculation of neutral oxygen vacancies was 0.8 eV off."}, "notes": ["Charges from +1 to −1 were calculated, in a supercell of 64 atoms whose images lie 10.2 Å apart. There, at one k-point, VASP relaxed seven defect structures with PBEsol, and then, with r²SCAN, the best at each charge that the defect held. A relaxation stops, often at its first step in the second functional, once it is predicted to gain under 4 meV more in the first or 8 meV in the second, and that gain is counted. One that runs out of steps may have up to 50 meV left. The size correction (after Kumagai and Oba) uses a static permittivity of 6.0 to 6.7 by axis.", "Only the nearest neighbours are listed, so longer bonds may be left out.", "The remaining notes are on the crystal's structure and ground state.", "In our tests on compounds of Rh, Ir, Pd, Pt or Au with oxygen or a halogen, the gap in r²SCAN was typically 30 to 50% narrower than HSE06's, which may itself be too wide."], "caution": "Some of these results are doubtful; see the notes after them.", "structure": {"cell": {"a": 5.121, "c": 13.945}, "sites": [["Sc", "3a", 0, 0, 0], ["Rh", "3b", 0, 0, 0.5], ["F", "18f", 0.0053, 0.3712, 0.2494]], "relaxed_in": "r²SCAN", "starting_structure": "a calculated one, made by putting other elements into a structure from the Materials Project or the Crystallography Open Database and relaxing it with the learned potential PET-OMat"}, "values": {"stable_charges": null, "transition_levels": null}, "ground_state": {"method": "r²SCAN", "program": "our DFT code", "energy_above_hull_meV_per_atom": 22, "magnetic_order": "none"}, "notes_on_the_results": {"notes": ["The band edges are HSE06's, by our DFT code, 4.3 eV apart. Aligned by the mean electrostatic potential, HSE06's valence-band top lies 1.22 eV below r²SCAN's, and its conduction-band bottom 0.75 eV above r²SCAN's, whose gap is 2.35 eV with the supercell's settings. Unless it is said below, a deep level stays put while those edges move, so its depth changes by that edge's shift.", "The defect's levels aren't settled, since at a charge of 0 and −1 a run didn't finish or didn't settle.", "The study goes on without counting those runs of the defect, so none of the numbers below is settled. That leaves no calculated state at a charge of −1, though one there may be stable. It may lie far lower, so any formation energy below may be far too high, and any charge beyond those that were calculated is a guess. As the Fermi level rises through the gap, the defect's charge goes from +1 to 0. (+1/0) lies 2.26 eV above the valence-band top and 2.07 eV below the conduction-band bottom: its electron traps itself on a single Rh (one with 6 F neighbours). That comes from the closed shell's own orbital, counted from the band edge, which avoids the self-interaction that spreads such a carrier. This level moves with that edge, so HSE06's shift is no part of its depth.", "At a charge of +1, it has 6 F at 1.99 Å, where Sc had 6 F at 2.02 Å. At a charge of 0 the defect has the trapped electron. 74% of its orbital is on one Rh, with 9% on one F nearby. The Rh's 6 bonds to F, of 1.96 to 2.02 Å, lengthen by between 0.04 and 0.22 Å.", "Formation energy, not settled: 0.49 eV with the Fermi level in mid-gap (−1.67 eV at the valence-band top and 0.58 eV at the conduction-band bottom), under the conditions of growth that favour the defect most, with chemical potentials, counted from the elements at 0 K, of −10.69 eV for Hf and −9.78 eV for Sc, in equilibrium with elemental Rh, solid RhF₃ from the Materials Project and solid HfF₄ from the Materials Project. Where the energy is below zero, the defect would form until it had moved the Fermi level. These energies put the crystal 22 meV per atom above its competing phases, which is within the functional's error, so the chemical potentials are those at which those phases coexist.", "At a charge of 0 the defect can capture a hole from the valence-band top, which frees 2.26 eV. Its luminescence isn't settled, since its levels aren't, so these numbers are only for information. The atoms then move, by 1.9 amu^½ Å in mass-weighted distance, and give 1.19 eV to phonons, so the emission peaks at 1.07 eV. Of that relaxation, 0.37 eV is the correction for the cell's size, mostly for the ions' polarisation beyond it. The motion and its forces are only those within the cell. By the forces that set off that motion, the phonons' mean energy is 62 meV, and so the Huang–Rhys factor is 19. That makes the band 0.64 eV wide at half its height in the cold, and 0.70 eV at 300 K. The two states' parabolas cross 0.24 eV up, which is the classical barrier to capture without light. Any error in HSE06's gap passes into these energies.", "At a charge of 0 and −1 at least one starting structure didn't settle, or rearranged the whole cell, and is left out. Where Hf has a partly filled d or f shell, its levels are less sure, since r²SCAN misplaces such a shell. Not every starting structure settled in the search for a distortion that traps an electron at a charge of +1, so a lower state at a charge of 0 may have been missed.", "These further numbers aren't settled. At a charge of 0 the search for a trapped electron found one that is bound by 2.08 eV, but its level reached the gap's other edge, where this method can't follow it. The distortion that traps the electron costs 1.16 eV, so that its light would peak at 1.09 eV."]}, "run_times": {"this_property": ["Our DFT code, r²SCAN single point (8 atoms, 98 k-points): 6 s on 4 vCPUs (Intel Xeon).", "Our DFT code, HSE06 single point with band energies (8 atoms, 98 k-points, bands at 3 k-points): 28 s on 16 vCPUs (Intel Xeon).", "Our DFT code, r²SCAN single point with band energies (8 atoms, 6×6×6 k-mesh, bands at 4 k-points): 6 s on 4 vCPUs (Intel Xeon).", "Our DFT code, r²SCAN DFPT Γ-point phonons, permittivity and Born charges with their ground state (8 atoms, 162 k-points, 648-point k-mesh for the field's response in a reduced basis): 2.9 min on 16 vCPUs (Intel Xeon).", "pydefect, finite-size charge corrections, 11 runs: 2 to 3 s each on 4 vCPUs (AMD EPYC), summing to 24 s.", "Its runs, timed or not, include those on the perfect crystal, and any on an element, but not those behind its hull of competing phases."]}}